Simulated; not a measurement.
{"formula": "CaWO4", "space_group": "I4_1/a", "property": "elastic stiffness", "method": {"name": "r²SCAN, from the stresses under strains of about 1% with the atoms relaxed, at 0 K", "program": "dft", "known_error": "In our tests of r²SCAN on semiconductors and insulators without moments, the bulk modulus was typically 6% from the measured one (167 crystals), and the shear modulus 4%, mostly too high (57)."}, "notes": ["The constants are the independent ones, in Voigt's notation, with x along a and y in the plane of a and b.", "The first three moduli are a polycrystal's, as Hill's means of Reuss's and Voigt's bounds, and they give the sound speeds and the Debye temperature. The hydrostatic bulk modulus is a single crystal's, in the limit of zero pressure. The minimum conductivity is Cahill's estimate of what vibrations alone would carry in the same solid fully disordered, at high temperature, and isn't the crystal's.", "An elastically stable crystal can still have unstable vibrations.", "The values leave out spin–orbit coupling.", "The remaining notes are on the crystal's structure and ground state.", "In a wide-gap oxide of Ti, V, Nb, Ta, Mo or W, the gap in r²SCAN is typically 0 to 15% below the measured edge of absorption, by our tests."], "structure": {"origin_choice": 2, "cell": {"a": 5.241, "c": 11.345}, "sites": [["Ca", "4a", 0, 0.25, 0.125], ["W", "4b", 0, 0.25, 0.625], ["O", "16f", 0.1539, 0.0086, 0.7109]], "relaxed_in": "r²SCAN", "starting_structure": "a measured one from the Crystallography Open Database"}, "values": {"bulk_modulus_GPa": 84.7, "shear_modulus_GPa": 38.4, "young_modulus_GPa": 100, "poisson_ratio": 0.3, "elastically_stable": true, "elastic_constants_GPa": {"C11": 153, "C12": 66.9, "C13": 48.3, "C33": 135, "C44": 34.0, "C66": 42.2, "C16": -18.6}, "density_g_per_cm3": 6.14, "hydrostatic_bulk_modulus_GPa": 84.2, "bulk_modulus_bounds_GPa": [84.2, 85.2], "shear_modulus_bounds_GPa": [36.4, 40.5], "universal_anisotropy_index": 0.57, "bulk_over_shear_modulus": 2.2, "young_moduli_along_x_y_z_GPa": [101, 101, 113], "linear_compressibilities_along_x_y_z_per_TPa": [3.47, 3.47, 4.94], "longitudinal_sound_speed_km_per_s": 4.71, "transverse_sound_speed_km_per_s": 2.5, "mean_sound_speed_km_per_s": 2.8, "debye_temperature_K": 354, "minimum_lattice_thermal_conductivity_W_per_m_K": 0.98}, "measured": ["The measured bulk modulus is 74 ± 7 GPa, at room temperature, by x-ray diffraction under pressure, on a powder (Errandonea et al., arXiv:cond-mat/0504133, 2005).", "The measured elastic constants are C₁₁ = 150.6 GPa, C₁₂ = 65.9 GPa, C₃₃ = 135.6 GPa and C₄₄ = 35.6 GPa, at 4.2 K, from ultrasound velocities (quoted by Hayasaka et al., Solid State Communications, 2007).", "The measured elastic constants are C₁₃ = 56.2 GPa and C₆₆ = 45.1 GPa, at 300 K (quoted by Erba et al., The Journal of Chemical Physics, 2015).", "Crystals usually soften as they warm, so a modulus that is measured at room temperature tends to lie below the true one at 0 K.", "Measured: C11 141 GPa (scheelite, single crystal, 298 K).", "Measured: C11 143 GPa (single crystal, 293 K).", "Measured: C11 146 GPa (tetragonal, single crystal, 298 K).", "Measured: C12 55.4 GPa (single crystal, 293 K).", "Measured: C12 62.6 GPa (tetragonal, single crystal, 298 K).", "Measured: C13 39.2 GPa (tetragonal, single crystal, 298 K).", "Measured: C13 56.17 GPa (300 K, ultrasound velocities).", "Measured: C13 50.4 GPa (single crystal, 293 K).", "Measured: C33 125 GPa (scheelite, single crystal, 298 K).", "Measured: C33 128 GPa (single crystal, 293 K).", "Measured: C44 33.609 GPa (single crystal).", "Measured: C44 35.2 GPa (1.5 K, ultrasound velocities).", "Measured: C44 34 GPa (single crystal, 293 K).", "Measured: C66 44.9 GPa (single crystal, 293 K).", "Measured: Debye temperature 349.1 K (tetragonal, 293 K, from elastic constants, Hill average of single-crystal elastic constants).", "Measured: Debye temperature 348.1 K (tetragonal, 295 K, from elastic constants, Hill average of single-crystal elastic constants).", "Measured: Debye temperature 246.5 K (from elastic constants extrapolated to 0 K, counting 2 ions (Ca, WO4) per formula unit).", "Measured: Poisson's ratio 0.299 (tetragonal, 293 K, Hill average of single-crystal elastic constants).", "Measured: Poisson's ratio 0.29.", "Measured: Poisson's ratio 0.293 (tetragonal, 295 K, Hill average of measured adiabatic single-crystal elastic constants).", "Measured: Young's modulus 96 GPa.", "Measured: bulk modulus 78 GPa.", "Measured: bulk modulus 76.5 GPa (scheelite, single crystal, 298 K, adiabatic).", "Measured: bulk modulus 74 GPa (scheelite, powder, ADXRD in diamond-anvil cell).", "Measured: density 6.12 g/cm³ (293 K).", "Measured: density 6.1 g/cm³ (scheelite, synthetic).", "Measured: density 6.06 g/cm³ (phosphor).", "Measured: longitudinal speed of sound 4.616 km/s (tetragonal, 293 K, Hill average of single-crystal elastic constants).", "Measured: longitudinal speed of sound 4.553 km/s (tetragonal, 295 K, Hill average of measured adiabatic single-crystal elastic constants).", "Measured: longitudinal speed of sound 4.697 km/s (tetragonal, 293 K, Hill average of measured adiabatic single-crystal elastic constants).", "Measured: shear modulus 37.4 GPa (scheelite, single crystal, 298 K, isotropic average).", "Measured: shear modulus 37 GPa.", "Measured: shear modulus 37.41 GPa (tetragonal, 293 K, Hill average of measured adiabatic single-crystal elastic constants).", "Measured: transverse speed of sound 2.465 km/s (tetragonal, 295 K, Hill average of measured adiabatic single-crystal elastic constants).", "Measured: transverse speed of sound 2.472 km/s (tetragonal, 293 K, Hill average of single-crystal elastic constants).", "Measured: transverse speed of sound 2.466 km/s (tetragonal, 293 K, Hill average of measured adiabatic single-crystal elastic constants)."], "ground_state": {"method": "r²SCAN", "program": "dft", "energy_above_hull_meV_per_atom": 0, "magnetic_order": "none"}, "notes_on_the_results": {"notes": ["The remaining notes are on the crystal's structure and ground state.", "An estimate puts this formula's other structure higher. It rests on a stored DFT result in the DFT code's r²SCAN+rVV10, shifted by a fit to the scale of the DFT code's r²SCAN. Only the shift depends on a structure that a learned potential relaxed."]}, "run_times": {"this_property": ["r²SCAN relaxation in a fixed cell for the elastic constants, 5 runs (12 atoms, 128 k-points): from 6 s (2 steps) to 29 s (6 steps) on 16 vCPUs (Intel Xeon), summing to 93 s."]}}